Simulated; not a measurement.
{"formula": "Al5O6(BO3)", "space_group": "Cmc2_1", "property": "surface energy and band edges", "of": {"face": "(0 2 1)", "terminations": ["O, with O at 0.13 Å and Al at 0.23 Å beneath it as cut", "2 O, with O at 0.26 Å beneath it as cut"]}, "method": {"name": "r²SCAN on a slab", "program": "dft"}, "notes": ["The cut breaks 11.5 Al–O (1.77 to 2.21 Å) bonds per nm², for the two new faces together.", "The slab's two sides differ, so its energy and stress are their means, and any pair of numbers is in the order of the terminations.", "The slab is bare and stoichiometric. A learned potential (PET-OMat) chose its cut.", "The remaining notes are on the crystal's structure and ground state.", "The gap in r²SCAN is typically 20 to 30% too narrow, by our tests."], "caution": "Some of these results are doubtful; see the notes after them.", "values": {"mean_surface_energy_J_per_m2": null, "ionisation_energy_eV": null, "electron_affinity_eV": null}, "structure": {"cell": {"a": 5.678, "b": 14.997, "c": 7.698}, "sites": [["Al", "4a", 0, 0.0563, 0.0001], ["Al", "4a", 0, 0.2031, 0.3508], ["Al", "4a", 0, 0.2444, 0], ["Al", "8b", 0.248, 0.116, 0.6844], ["B", "4a", 0, 0.4847, 0.4623], ["O", "4a", 0, 0.0456, 0.6115], ["O", "4a", 0, 0.1478, 0.1473], ["O", "4a", 0, 0.1695, 0.8161], ["O", "4a", 0, 0.3088, 0.2489], ["O", "4a", 0, 0.4536, 0.0911], ["O", "8b", 0.2104, 0.4523, 0.398], ["O", "8b", 0.2428, 0.1903, 0.4843]], "relaxed_in": "r²SCAN", "starting_structure": "a calculated one from the Materials Project", "slab": {"atoms": 90, "thickness_A": 16.1, "surface_cell": {"a": 5.68, "b": 11.11, "gamma": 104.8}}}, "ground_state": {"method": "r²SCAN", "program": "dft", "energy_above_hull_meV_per_atom": 0, "magnetic_order": "none"}, "notes_on_the_results": {"notes": ["As cut, the slab has an electric field inside, from a polar cut or from charge that passes between its sides, and it wasn't relaxed. Another termination of this face needn't have one. Such a field tilts a slab's levels, and makes its energy depend on its thickness. So its figures are unreliable, and none is given as a value."], "on_the_method": {"known_error": "None applies, since it gives no value."}}, "run_times": {"this_property": ["The learned potential PET-OMat, first guess at the structure, which DFT may not use (30 atoms): 11 s on 4 vCPUs (Intel Xeon).", "The learned potential PET-OMat, screening and relaxations of candidate slabs, 6 runs: from 2.3 min (at most 128 atoms, 1 face) to 15 min (at most 128 atoms, 12 faces) on 16 vCPUs, summing to 43 min.", "r²SCAN single point, 13 runs: from 21 s (60 atoms, 9 k-points, cell with vacuum) to 5.6 min (150 atoms, 40 k-points, cell with vacuum) on 16 vCPUs (AMD EPYC), summing to 19 min.", "r²SCAN single point, 9 runs: from 13 s (30 atoms, 48 k-points) to 11 min (30 atoms, 760 k-points) on 4 vCPUs, summing to 15 min.", "r²SCAN single point (30 atoms, 900 k-points): 4 s on one H100 GPU.", "r²SCAN relaxation in a fixed cell, 6 runs (cell with vacuum): from 25 s (90 atoms, 6 k-points, 7 steps) to 51 s (60 atoms, 6 k-points, 12 steps) on 16 vCPUs (AMD EPYC), summing to 3.6 min.", "r²SCAN single point with band energies, 3 runs (90 atoms, cell with vacuum): from 46 s (9 k-points, bands at 16 k-points) to 66 s (12 k-points, bands at 22 k-points) on 16 vCPUs (AMD EPYC), summing to 2.7 min.", "r²SCAN single point with band energies (30 atoms, 36 k-points, bands at 1 k-point): 18 s on 4 vCPUs (AMD EPYC).", "HSE06 single point with band energies (30 atoms, 36 k-points, bands at 1 k-point): 36 s on 16 vCPUs (AMD EPYC).", "HSE06 single point, 3 runs (60 atoms, cell with vacuum): from 7.0 min (4 k-points) to 8.6 min (6 k-points) on 16 vCPUs (AMD EPYC), summing to 23 min.", "Together these used 26 vCPU-hours and 4 s of an H100.", "These runs were for 6 cuts of its faces together."]}}